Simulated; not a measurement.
{"series": "Loss of a proton from Mn(II) with 1 × L, at a net charge of −1", "what_changes": "the ligand L", "about": "These values are gathered from the members' own records, and the series may have further members that aren't given here. A pair of members is compared in the methods that have both. The methods disagree on it if two put it in opposite orders, each by more than any stated margin, and it's otherwise too close to tell if one is within that margin. Signs are counted likewise. A percentage is null where the mean size is within the margin. Agreement between methods doesn't show that they're right.", "quantities": [{"quantity": "pKa, with 12 outer waters", "methods_and_checks": ["Single points in def2-TZVPD and SMD water, with any CCSD(T) in a local approximation (DLPNO) and near its basis limit, on B3LYP-D4's structures and vibrations of the lowest forms that a learned potential proposed, at 25 °C. Any CCSD(T) has ωB97M-V's outer waters. All methods share their arrangements, which scatter by about 6 kJ/mol a solute, so small differences between members may be chance. Against 183 pKa values of complexes and oxoacids that were measured, or follow from measured constants, ωB97M-V's values with 12 outer waters were 1.6 powers of ten off on average (26% of their mean size), with a mean error of −0.3. The other methods' average misses were: PBE0-D3(BJ) 2.2, r²SCAN-D4 2.6, CCSD(T) 2.1 (on 81). Between like-charged cases that differ only in the ion or the ligand, the 1548 changes were off by 55% of their measured mean size, and 90% of the 1221 of a power of ten or more had the right sign. Within one oxidation state, the 563 changes were off by 80% of their measured mean size, and 85% of the 362 of a power of ten or more had the right sign. The check of ωB97M-V, whose marks were 2 powers of ten, 50% and 85%, was missed. "], "members": [{"member": "1-hydroxyethane-1,1-diphosphonate", "note": "[Mn(C₂H₅O₇P₂)(H₂O)₄]⁻ ⇌ [Mn(C₂H₄O₇P₂)(H₂O)₄]²⁻ + H⁺.", "ωB97M-V": 4.2, "PBE0-D3(BJ)": 3.7, "r²SCAN-D4": 2.8}, {"member": "citrate", "note": "[Mn(C₆H₅O₇)(H₂O)₄]⁻ + H₂O ⇌ [Mn(C₆H₅O₇)(OH)(H₂O)₄]²⁻ + H⁺.", "ωB97M-V": 14.1, "PBE0-D3(BJ)": 12.8, "r²SCAN-D4": 12.7}], "agreement": {"margin": 0.5, "all methods": {"on_each_member's_sign": {"agree": 2, "disagree": 0}, "on_each_pair's_order": {"agree": 1, "disagree": 0}}, "PBE0-D3(BJ) against ωB97M-V": {"on_each_member's_sign": {"agree": 2, "disagree": 0}, "on_each_pair's_order": {"agree": 1, "disagree": 0}, "mean_difference": -0.9, "mean_absolute_difference_as_percent_of_the_mean_size": 9.8, "mean_absolute_difference_in_changes_between_members_as_percent_of_their_mean_size": 8.1}, "r²SCAN-D4 against ωB97M-V": {"on_each_member's_sign": {"agree": 2, "disagree": 0}, "on_each_pair's_order": {"agree": 1, "disagree": 0}, "mean_difference": -1.4, "mean_absolute_difference_as_percent_of_the_mean_size": 15.3, "mean_absolute_difference_in_changes_between_members_as_percent_of_their_mean_size": 0.0}}}, {"quantity": "pKa, with no outer waters", "methods_and_checks": ["Single points in def2-TZVPD and SMD water, with any CCSD(T) in a local approximation (DLPNO) and near its basis limit, on B3LYP-D4's structures and vibrations of the lowest forms that a learned potential proposed, at 25 °C. Each species' form was chosen by ωB97M-V, allowing for outer waters, and so needn't be its lowest without them, or in another method. Against 184 pKa values of complexes and oxoacids that were measured, or follow from measured constants, ωB97M-V's values with no outer waters were 3.7 powers of ten off on average (61% of their mean size), with a mean error of −1.6. The other methods' average misses were: PBE0-D3(BJ) 3.7, r²SCAN-D4 3.6, LC-ωPBE-D3(BJ) 3.8, CCSD(T) 4.3 (on 98). Between like-charged cases that differ only in the ion or the ligand, the 1583 changes were off by 91% of their measured mean size, and 87% of the 1256 of a power of ten or more had the right sign. Within one oxidation state, the 564 changes were off by 118% of their measured mean size, and 85% of the 363 of a power of ten or more had the right sign. The check of ωB97M-V, whose marks were 2 powers of ten, 50% and 85%, was missed. "], "members": [{"member": "1-hydroxyethane-1,1-diphosphonate", "note": "[Mn(C₂H₅O₇P₂)(H₂O)₄]⁻ ⇌ [Mn(C₂H₄O₇P₂)(H₂O)₄]²⁻ + H⁺.", "ωB97M-V": 8.2, "PBE0-D3(BJ)": 11.0, "r²SCAN-D4": 9.4, "LC-ωPBE-D3(BJ)": 10.8}, {"member": "citrate", "note": "[Mn(C₆H₅O₇)(H₂O)₄]⁻ + H₂O ⇌ [Mn(C₆H₅O₇)(OH)(H₂O)₄]²⁻ + H⁺.", "ωB97M-V": 15.9, "PBE0-D3(BJ)": 17.2, "r²SCAN-D4": 15.5, "LC-ωPBE-D3(BJ)": 18.6}], "agreement": {"margin": 0.5, "all methods": {"on_each_member's_sign": {"agree": 2, "disagree": 0}, "on_each_pair's_order": {"agree": 1, "disagree": 0}}, "PBE0-D3(BJ) against ωB97M-V": {"on_each_member's_sign": {"agree": 2, "disagree": 0}, "on_each_pair's_order": {"agree": 1, "disagree": 0}, "mean_difference": 2.05, "mean_absolute_difference_as_percent_of_the_mean_size": 17.0, "mean_absolute_difference_in_changes_between_members_as_percent_of_their_mean_size": 19.5}, "r²SCAN-D4 against ωB97M-V": {"on_each_member's_sign": {"agree": 2, "disagree": 0}, "on_each_pair's_order": {"agree": 1, "disagree": 0}, "mean_difference": 0.4, "mean_absolute_difference_as_percent_of_the_mean_size": 6.6, "mean_absolute_difference_in_changes_between_members_as_percent_of_their_mean_size": 20.8}, "LC-ωPBE-D3(BJ) against ωB97M-V": {"on_each_member's_sign": {"agree": 2, "disagree": 0}, "on_each_pair's_order": {"agree": 1, "disagree": 0}, "mean_difference": 2.65, "mean_absolute_difference_as_percent_of_the_mean_size": 22.0, "mean_absolute_difference_in_changes_between_members_as_percent_of_their_mean_size": 1.3}}}]}